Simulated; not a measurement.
{"formula": "Ca3PtGa3Ge2", "space_group": "P-62m", "property": "electric field gradients and quadrupole couplings", "method": {"name": "r²SCAN", "program": "our DFT code", "known_error": "In our tests on 74 crystals, 83 quadrupole couplings of various elements lay typically 10% from the measured ones, and within 25% four times in five, though small ones can be far off."}, "notes": ["The gradients are for atoms at rest. Vzz is the tensor's principal value of largest size. A coupling is the size of eQVzz/h, for the isotope's tabulated quadrupole moment Q (Stone, IAEA, INDC(NDS)-0833, 2021). The gradients are calculated with harder PAW data than usual, which can change the gradients at elements other than Pt by about a tenth.", "Spin–orbit coupling is left out, which can move the gradients at and beside Pt. In our tests it moved some heavy elements' by next to nothing, and Bi's in Bi₂Se₃ by over half.", "The gradient at Pt is what is left of large parts that cancel. In our repeats of gradients over 0.3 × 10²¹ V/m² that passed our other checks, our DFT code's and VASP's sizes differed by over a quarter at 3 of 36 sites of Pd and 12 of 55 of Pt."], "caution": "Some of these results are doubtful; see the notes after them.", "structure": {"cell": {"a": 6.96, "c": 4.321}, "sites": [["Ca", "3f", 0.423, 0, 0], ["Pt", "1a", 0, 0, 0], ["Ga", "3g", 0.7667, 0, 0.5], ["Ge", "2d", "1/3", "2/3", 0.5]], "relaxed_in": "r²SCAN", "starting_structure": "a calculated one from the Alexandria database"}, "values": {"sites": {"Ca": {"Vzz_1e21_V_per_m2": -0.79, "asymmetry": 0.4, "isotope": "43Ca", "quadrupole_coupling_size_MHz": 0.782, "highest_NQR_line_MHz": 0.165}, "Ga": {"Vzz_1e21_V_per_m2": -6.84, "asymmetry": 0.33, "isotope": "69Ga", "quadrupole_coupling_size_MHz": 28.3, "highest_NQR_line_MHz": 14.4}, "Ge": {"Vzz_1e21_V_per_m2": -17.1, "asymmetry": 0.0, "isotope": "73Ge", "quadrupole_coupling_size_MHz": 81.1, "highest_NQR_line_MHz": 13.5}}}, "ground_state": {"method": "r²SCAN", "program": "our DFT code", "energy_above_hull_meV_per_atom": 0, "magnetic_order": "none"}, "notes_on_the_results": {"notes": ["At Pt, a coarser mesh of k-points changes the gradient by 13%.", "By Löwdin's projections, Pt's d orbitals hold 8.97 electrons, and dxy + dx²−y² − (dxz + dyz)/2 − dz² is +0.17, with z along the axis of Vzz. These counts move charge from anions to cations, so they compare only between sites with like neighbours, and to about 0.03 electron. A positive imbalance makes Vzz more positive, but uneven p orbitals, which aren't counted, often outweigh it.", "At Ca, Ga and Ge, a coarser mesh of k-points may change the gradient by up to a quarter, or by 0.04 × 10²¹ V/m² where it is small."]}, "run_times": {"this_property": ["Our DFT code, r²SCAN single point with electric field gradients (9 atoms, 2,736 k-points, 800 eV cutoff): 51 s on 16 vCPUs (AMD EPYC).", "Our DFT code, r²SCAN single point with electric field gradients (9 atoms, 1,215 k-points, 800 eV cutoff): 1.9 min on 4 vCPUs (AMD EPYC).", "Our DFT code, r²SCAN single point (9 atoms, 588 k-points): 26 s on 4 vCPUs (AMD EPYC).", "Together these used 23 vCPU-minutes."]}}